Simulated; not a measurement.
{"series": "Guests making the same hops into vacancies of amorphous W₂N, in which only the guest changes", "guest": "Au", "host": "amorphous W₂N", "what": "One Au atom on a site of W, hopping into a vacancy of that site's element beside it. A real glass needn't diffuse by vacancies, which can close up, above all when it's warm.", "method": "Plane-wave PAW DFT in our DFT code, in neutral cells at the host's own lattice, with a Gaussian smearing of 0.1 eV and no vibrational terms. r²SCAN relaxed the atoms to about 0.025 eV/Å, and ran climbing-image elastic bands to 0.06, at the one k-point (¼, ¼, ¼) and without the program's default test that a top has only one unstable direction. Its energies are single points with a search for lower electronic states, on a shifted 2×2×2 mesh, with a smooth cutoff centred on 510 eV, and are extrapolated to no smearing. PBEsol and RPBE have the same structures, scaled to the host's volume in that functional, with no relaxation or search of their own, so a very low barrier can come out negative. They start from r²SCAN's state, or for a foreign guest from V to Ni afresh, with a moment on it.", "search": "The learned potential PET-MAD-S 1.6 tried 24 random vacancies, each with up to three of its nearest like atoms. 23 stayed open at both ends of a hop with a barrier, and each took its easiest such hop. r²SCAN ran 12 of them for the host's own atom, and these are among those that it confirmed. So they aren't a fair sample of all its sites, and probably favour that atom over a guest. A guest starts from that atom's band. The potential also relaxed three bowed paths for it, and r²SCAN ran the lowest that went another way, if that was about as low. Other neighbours' hops, and the vacancy's way back round the guest, weren't tried.", "definitions": "The substitution energy is that of exchanging a host atom for the guest, with both elements as reservoirs. It and the binding count from any lower state to which the host relaxed once its atom was put back (host_settled_by_eV). A vacancy's formation energy is against its own element too. The binding is positive where the guest makes the vacancy cheaper to form. The barrier is the path's top over its start. The activation over the host's own atom is the guest's barrier, less that atom's on the same hop and less the binding. An element's reference is its crystal, relaxed in each functional: face-centred cubic Au; body-centred cubic W. A rate is (kT/h) exp(−barrier/kT), with that prefactor assumed, for a guest that is already at the start. It ignores the hop back, and so is no rate of diffusion. Neighbours lie within 0.45 Å of the sum of the two covalent radii. Charges and volumes are Bader's, and are null where the program warned of unstable basins at or beside the guest, and for Be, whose charges proved erratic. Moments are Hirshfeld's, and in a host that is otherwise no magnet a small one on the cell alone may be an artefact. atoms_near lists those within 3.6 Å of the guest, by their x, y and z from it in Å. band is at the one k-point, and gives each image's distance of the guest from its start in Å, and its energy in eV. Of the other bands, an unfinished one was usually stopped as too high, so its top is no saddle, and one to no well ends under 0.05 eV below its top. band's_warnings are the program's own codes. estimated_change_at_a_relaxed_volume_eV comes from the pressures and the bulk modulus, and isn't included in any value.", "lab_check": "This sort of host hasn't been checked. In metallic glasses, changes between guests in the main method's mean activation over the host's own atom missed those in measured activation energies of diffusion by 105% of their size.", "known_errors": "Sites differ, and one guest's barriers in one host scatter by a median 60% of their mean. A missed path leaves a barrier too high. Twice as many bowed paths from another seed moved 48 barriers by a mean of 0.000 eV (0.0% of their mean size). Going from the one k-point to the mesh moved 1309 barriers of voids and vacancies by a mean of 0.05 eV (5% of their mean size), and a 3×3×3 mesh then moved 16 voids' barriers by a mean of 0.02 eV (1% of their mean size). VASP's r²SCAN, on the same structures, differed from 23 barriers by a mean of 0.005 eV (0.5% of their mean size). The test of a top's order left 13 voids' barriers unchanged, 12 of them in metallic glasses. Three more, in trial cells of nitrides, gave no comparison, as the repeat found a lower start. No larger cell was tried.", "the_host": {"cells": "3 periodic cells with no surface, chosen from four or five for a low energy and no strong Bragg peak, though so small a cell can be partly ordered or demixed. Learned potentials quenched them from the melt (PET-MAD-S 1.6 at about 300 K/ps), with springs to keep hot anions from pairing. The learned PET-MAD-S 1.6 annealed each briefly and kept whichever of 520 or more local disturbances, swaps of unlike atoms among them, lowered it, and r²SCAN relaxed it to about zero stress. Such a glass can still settle further, and a deposited film can be more porous, less pure or crystalline.", "atoms_in_a_cell": {"N": 36, "W": 72}, "in_r²SCAN_without_spin": {"density_g_cm3": 16.05, "one_cell's_rough_bulk_modulus_GPa": 280, "states_at_the_Fermi_level_per_eV_and_atom": 0.44, "mean_Bader_charges_e": {"N": -1.51, "W": 0.76}}}, "over_the_hops": {"on_W_sites": {"substitution_energy_eV": {"count": 4, "mean": {"r²SCAN": 0.71, "PBEsol": 0.65, "RPBE": 0.72}, "r²SCAN's_range": [0.16, 1.1], "r²SCAN's_standard_error": 0.2, "methods'_agreement_beyond_0.05_eV": {"on_each_member's_sign": {"agree": 4, "disagree": 0}, "on_each_pair's_order": {"agree": 5, "disagree": 0, "too_close_to_tell": 1}}}, "binding_to_the_vacancy_eV": {"count": 4, "mean": {"r²SCAN": 0.12, "PBEsol": 0.11, "RPBE": 0.17}, "r²SCAN's_range": [-0.11, 0.3], "r²SCAN's_standard_error": 0.09, "methods'_agreement_beyond_0.05_eV": {"on_each_member's_sign": {"agree": 2, "disagree": 0, "too_close_to_tell": 2}, "on_each_pair's_order": {"agree": 5, "disagree": 0, "too_close_to_tell": 1}}}, "barrier_eV": {"count": 2, "mean": {"r²SCAN": 0.39, "PBEsol": 0.37, "RPBE": 0.34}, "r²SCAN's_range": [0.12, 0.67], "r²SCAN's_standard_error": 0.27, "methods'_agreement_beyond_0.05_eV": {"on_each_member's_sign": {"agree": 2, "disagree": 0}, "on_each_pair's_order": {"agree": 1, "disagree": 0}}}, "activation_over_the_host's_own_atom_eV": {"count": 2, "mean": {"r²SCAN": -1.28, "PBEsol": -1.11, "RPBE": -1.25}, "r²SCAN's_range": [-1.35, -1.2], "r²SCAN's_standard_error": 0.08, "methods'_agreement_beyond_0.05_eV": {"on_each_member's_sign": {"agree": 2, "disagree": 0}, "on_each_pair's_order": {"agree": 1, "disagree": 0}}}}}, "hops": [{"hop": 1, "cell": 1, "between_sites_of": "W", "barrier_eV": {"r²SCAN": 0.12, "PBEsol": 0.12, "RPBE": 0.11}, "end_over_start_eV": {"r²SCAN": -0.21, "PBEsol": -0.22, "RPBE": -0.17}, "substitution_energy_eV": {"r²SCAN": 0.82, "PBEsol": 0.67, "RPBE": 0.78}, "binding_to_the_vacancy_eV": {"r²SCAN": 0.05, "PBEsol": -0.02, "RPBE": 0.08}, "activation_over_the_host's_own_atom_eV": {"r²SCAN": -1.2, "PBEsol": -1.02, "RPBE": -1.2}, "barrier_of_the_host's_own_atom_eV": {"r²SCAN": 1.27, "PBEsol": 1.15, "RPBE": 1.23}, "vacancy's_formation_energy_with_no_guest_eV": {"r²SCAN": 0.19, "PBEsol": 0.34, "RPBE": 0.08}, "log10_of_the_hop's_rate_per_s": {"100 °C": {"r²SCAN": 11.3, "PBEsol": 11.3, "RPBE": 11.5, "spread": 0.2}, "400 °C": {"r²SCAN": 12.2, "PBEsol": 12.3, "RPBE": 12.4, "spread": 0.2}}, "in_r²SCAN": {"with_no_vacancy": {"distance_from_the_site_Å": 0.7, "neighbours": {"W": {"count": 10, "shortest_Å": 2.59, "mean_Å": 2.8}}, "charge_e": -1.0, "volume_Å³": 17.7, "moment_μB": 0.0}, "at_the_start": {"neighbours": {"N": {"count": 1, "shortest_Å": 2.44, "mean_Å": 2.44}, "W": {"count": 10, "shortest_Å": 2.58, "mean_Å": 2.95}}, "charge_e": -0.69, "volume_Å³": 19.5, "moment_μB": 0.0, "atoms_near": "N -0.79 1.29 1.92; W 0.66 -1.65 -1.87; W 0.03 -0.51 2.61; N -0.84 -0.37 -2.53; W -2.03 1.13 -1.46; W 2.46 0.96 -0.83; W 1.05 2.25 1.42; W 0.36 2.70 -1.08; W 1.32 -2.43 1.07; W 2.76 -0.28 1.51; N -1.92 -1.28 2.33; W -2.75 0.50 1.92; W -1.59 2.91 0.82; W 0.79 0.77 -3.41"}, "at_the_top": {"neighbours": {"W": {"count": 10, "shortest_Å": 2.6, "mean_Å": 2.99}}, "charge_e": -0.65, "volume_Å³": 20.0, "moment_μB": 0.0, "atoms_near": "N -0.32 -0.08 -2.50; N -0.28 1.65 1.93; W 1.23 -1.36 -1.85; W 0.64 -0.13 2.56; W -1.64 1.52 -1.45; N -1.31 -0.96 2.45; W 2.72 0.96 -0.65; W 1.85 -2.06 1.09; W -2.19 0.80 1.93; W -1.80 -1.46 -2.10; W 1.55 2.48 1.42; W 0.86 2.96 -1.06; W -0.06 -3.30 -0.69; W -1.09 3.25 0.84; N -2.07 -2.83 -0.70"}, "moving_most_across_the_top": "the guest", "at_the_end": {"neighbours": {"N": {"count": 1, "shortest_Å": 2.46, "mean_Å": 2.46}, "W": {"count": 8, "shortest_Å": 2.72, "mean_Å": 2.86}}, "charge_e": -0.69, "volume_Å³": 21.0, "moment_μB": 0.0}, "jump_Å": 1.5, "neighbours_left_behind": 6, "other_atoms_that_moved_over_1_Å": [], "band": [[0.0, 0.0], [0.1, 0.03], [0.4, 0.09], [0.6, 0.11], [0.9, 0.02], [1.3, -0.19], [1.5, -0.25]], "moved_with_spin": false, "rise_in_the_cell's_pressure_from_start_to_top_GPa": -0.12, "estimated_change_at_a_relaxed_volume_eV": {"barrier": -0.01}}}, {"hop": 2, "cell": 1, "between_sites_of": "W", "doubts": ["Some of these results are doubtful; see the notes after them."], "barrier_eV": {"r²SCAN": 0.67, "PBEsol": 0.62, "RPBE": 0.58}, "end_over_start_eV": {"r²SCAN": 0.62, "PBEsol": 0.55, "RPBE": 0.54}, "substitution_energy_eV": {"r²SCAN": 0.78, "PBEsol": 0.62, "RPBE": 0.78}, "binding_to_the_vacancy_eV": {"PBEsol": 0.22, "RPBE": 0.25}, "activation_over_the_host's_own_atom_eV": {"r²SCAN": -1.35, "PBEsol": -1.2, "RPBE": -1.29}, "barrier_of_the_host's_own_atom_eV": {"r²SCAN": 1.78, "PBEsol": 1.6, "RPBE": 1.62}, "vacancy's_formation_energy_with_no_guest_eV": {"r²SCAN": 1.09, "PBEsol": 1.42, "RPBE": 1.06}, "log10_of_the_hop's_rate_per_s": {"100 °C": {"r²SCAN": 3.9, "PBEsol": 4.5, "RPBE": 5.1, "spread": 1.2}, "400 °C": {"r²SCAN": 8.2, "PBEsol": 8.5, "RPBE": 8.8, "spread": 0.6}}, "in_r²SCAN": {"with_no_vacancy": {"distance_from_the_site_Å": 0.2, "neighbours": {"W": {"count": 11, "shortest_Å": 2.64, "mean_Å": 2.88}}, "charge_e": -1.12, "volume_Å³": 19.3, "moment_μB": 0.0}, "at_the_start": {"neighbours": {"W": {"count": 11, "shortest_Å": 2.61, "mean_Å": 2.96}}, "charge_e": -1.0, "volume_Å³": 21.1, "moment_μB": 0.0, "atoms_near": "W -1.64 1.56 1.31; W 2.23 -1.13 -0.95; W 0.94 1.27 -2.31; W -2.05 -1.43 1.33; W -0.22 -2.73 -0.84; W 0.81 -2.34 1.62; W 2.48 0.36 1.69; W -0.67 -0.75 -2.90; W -0.34 -0.17 3.08; W 0.27 3.19 -0.16; W 0.75 2.31 2.35; N 2.10 2.52 -0.90"}, "at_the_top": {"neighbours": {"W": {"count": 10, "shortest_Å": 2.57, "mean_Å": 3.0}}, "charge_e": -0.82, "volume_Å³": 21.0, "moment_μB": 0.0, "atoms_near": "W -0.24 1.22 2.25; W 0.57 -1.21 -2.27; W 2.14 0.91 -1.45; W -0.73 -1.73 2.15; W -1.65 -2.31 -0.36; W -2.72 0.37 1.35; N -1.45 2.43 -1.32; N -3.11 -0.13 -0.63; W 0.99 -3.09 -0.02; W -2.20 -0.64 -2.30; W 1.50 2.87 0.69; W -1.51 3.01 0.62; W 3.17 -1.37 -0.14; N -2.67 -1.77 1.39"}, "moving_most_across_the_top": "the guest", "at_the_end": {"neighbours": {"W": {"count": 10, "shortest_Å": 2.59, "mean_Å": 2.97}}, "charge_e": -0.8, "volume_Å³": 20.5, "moment_μB": 0.0}, "jump_Å": 1.85, "neighbours_left_behind": 6, "other_atoms_that_moved_over_1_Å": [], "band": [[0.0, 0.0], [0.3, 0.01], [0.6, 0.09], [0.9, 0.27], [1.2, 0.55], [1.5, 0.66], [1.9, 0.61]], "moved_with_spin": false, "rise_in_the_cell's_pressure_from_start_to_top_GPa": -0.05, "estimated_change_at_a_relaxed_volume_eV": {"barrier": 0.0}}, "notes_on_the_results": {"doubts": ["The end lies under 0.05 eV below the top, on the band or in the single points, so the guest may fall straight back."]}}, {"hop": 3, "cell": 2, "between_sites_of": "W", "no_barrier": "From both sites the guest relaxed to within 1 Å of one place, so it makes no hop between them.", "substitution_energy_eV": {"r²SCAN": 1.1, "PBEsol": 1.16, "RPBE": 1.09}, "binding_to_the_vacancy_eV": {"r²SCAN": 0.3, "PBEsol": 0.34, "RPBE": 0.31}, "barrier_of_the_host's_own_atom_eV": {"r²SCAN": 2.74, "PBEsol": 2.79, "RPBE": 2.66}, "vacancy's_formation_energy_with_no_guest_eV": {"PBEsol": 0.62, "RPBE": 0.01}, "in_r²SCAN": {"with_no_vacancy": {"distance_from_the_site_Å": 0.2, "neighbours": {"N": {"count": 1, "shortest_Å": 2.39, "mean_Å": 2.39}, "W": {"count": 11, "shortest_Å": 2.72, "mean_Å": 2.96}}, "charge_e": -0.78, "volume_Å³": 19.3, "moment_μB": 0.0}, "at_the_start": {"neighbours": {"N": {"count": 1, "shortest_Å": 2.32, "mean_Å": 2.32}, "W": {"count": 9, "shortest_Å": 2.7, "mean_Å": 2.91}}, "charge_e": -0.71, "volume_Å³": 20.4, "moment_μB": 0.0, "atoms_near": "N -0.70 0.55 -2.14; W 1.64 -1.68 1.34; N -0.09 -1.46 2.31; W -0.14 2.60 1.12; W 2.27 1.20 1.23; W 0.26 0.48 2.84; W 2.59 -0.66 -1.11; W -0.04 -1.21 -2.64; W -1.41 2.18 -1.31; W -2.50 0.58 1.38; W -1.90 -2.00 1.83; N 2.07 -2.59 -0.44; W 1.52 2.87 -1.11; N -3.04 1.84 -0.16"}}}, {"hop": 4, "cell": 3, "between_sites_of": "W", "no_barrier": "From both sites the guest relaxed to within 1 Å of one place, so it makes no hop between them.", "substitution_energy_eV": {"r²SCAN": 0.16, "PBEsol": 0.14, "RPBE": 0.25}, "binding_to_the_vacancy_eV": {"r²SCAN": -0.11, "PBEsol": -0.12, "RPBE": 0.03}, "barrier_of_the_host's_own_atom_eV": {"r²SCAN": 0.93, "PBEsol": 0.78, "RPBE": 0.89}, "vacancy's_formation_energy_with_no_guest_eV": {"PBEsol": 1.9, "RPBE": 1.42}, "in_r²SCAN": {"with_no_vacancy": {"distance_from_the_site_Å": 0.2, "neighbours": {"W": {"count": 11, "shortest_Å": 2.67, "mean_Å": 2.88}}, "charge_e": -1.07, "volume_Å³": 19.8, "moment_μB": 0.0}, "at_the_start": {"neighbours": {"W": {"count": 8, "shortest_Å": 2.69, "mean_Å": 2.8}}, "charge_e": -1.02, "volume_Å³": 21.9, "moment_μB": 0.0, "atoms_near": "W -0.62 -2.61 -0.24; W 1.71 2.12 -0.06; W -1.85 -1.01 1.77; W -1.29 1.85 1.62; W 0.38 1.38 -2.39; W 1.85 -1.87 0.97; W -0.79 -1.05 -2.54; W 2.72 -0.10 -1.27; N 0.09 2.98 -1.14; W -0.10 0.07 3.44; N -2.70 2.12 -0.86"}}}], "run_times": ["r²SCAN relaxations and elastic bands in our DFT code, for a hop into a vacancy, 8 runs (107 atoms): 16 to 108 s each on one H200.", "searches for lower electronic states, and single points in r²SCAN, PBEsol and RPBE, in our DFT code, 15 runs (107 to 108 atoms): 29 to 92 s each on one H200.", "a search for paths on the learned potential PET-MAD-S 1.6, 4 runs (107 atoms): 64 to 487 s each on 4 vCPUs (AMD EPYC).", "r²SCAN relaxations in our DFT code, of a guest on the host's site, 4 runs (108 atoms): 135 to 368 s each on 8 vCPUs (AMD EPYC, Intel Xeon).", "r²SCAN relaxation of an element's crystal in our DFT code, 2 runs (1 atoms): 7 to 9 s each on 8 vCPUs (AMD EPYC).", "PBEsol relaxation of an element's crystal in our DFT code, 2 runs (1 atoms): 7 s each on 8 vCPUs (AMD EPYC).", "RPBE relaxation of an element's crystal in our DFT code, 2 runs (1 atoms): 7 to 8 s each on 8 vCPUs (AMD EPYC)."]}